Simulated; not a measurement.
{"formula": "TiZn2Si", "space_group": "P4/mmm", "property": "orbital make-up of the electronic states", "method": {"name": "r²SCAN, with Löwdin's projections of the states", "program": "our DFT code", "known_error": "In our tests on 61 crystals, our DFT code and VASP agreed within 0.05 eV on a centre and 1 point on a share nine times in ten, but another choice of orbitals often changes a share by 10 to 60% of itself, and typically moves a centre by 0.1 eV, or by 0.3 for an early metal's d and 0.7 for a metal's p."}, "notes": ["Our DFT code projects the states on free atoms' orbitals, made orthogonal by Löwdin's method, and our own script averages over energy, so counts and shares are approximate.", "A shell's centre is the mean energy of the middle 80% of its filled states, over all its element's atoms, and its marks are the means around their 10% and 90% points. Its count includes its share of the bonds, so a formally empty shell has one too.", "In our tests against measurement (in arXiv:1505.05245 and arXiv:2007.11150), r²SCAN put the d states of Zn and Cd 1.6 to 3.2 eV too high.", "Energies are from the Fermi level, and states are counted down to −17 eV. A shell may have gaps between its marks, so its centre is a mean and needn't be a level. Weight in a distant band can pull a mark far out, and the centre too.", "Densities of states are of both spins, and are converged to about 5%, except beside narrow peaks and in dips. Those at the Fermi level are averaged over about 0.1 eV, so beside a steep edge they take in its tail.", "The rest of the states lies in shells that aren't named, such as most elements' outer s, or in no orbital, as between the atoms. Most metals' empty p shells aren't projected on, so their neighbours' counts and shares take in part of that weight."], "values": {"filled_shells": {"Ti 3d": {"electrons_per_atom": 3.4, "centre_eV": -2.2, "lower_mark_eV": -6.1, "upper_mark_eV": -0.4}, "Zn 3d": {"electrons_per_atom": 9.9, "centre_eV": -8.05, "lower_mark_eV": -8.5, "upper_mark_eV": -7.5}, "Si 3p": {"electrons_per_atom": 3.5, "centre_eV": -4.28, "lower_mark_eV": -8.2, "upper_mark_eV": -1.8}}, "states_at_the_fermi_level_per_eV_per_atom": 0.26, "mean_states_per_eV_per_atom_in_ranges_from_the_fermi_level": {"−1.5 to 0 eV": 0.31, "−0.3 to 0 eV": 0.31, "0 to 0.3 eV": 0.25, "0 to 1.5 eV": 0.65}, "shares_at_the_fermi_level_percent": {"Ti 3d": 70, "Si 3p": 9, "Zn 3d": 2, "the rest": 19}, "states_at_the_fermi_level_per_eV_per_atom_of_its_element": {"Ti 3d": 0.73, "Zn 3d": 0.009, "Si 3p": 0.097}}, "structure": {"cell": {"a": 3.76, "c": 3.966}, "sites": [["Ti", "1a", 0, 0, 0], ["Zn", "2e", 0, 0.5, 0.5], ["Si", "1c", 0.5, 0.5, 0]], "relaxed_in": "r²SCAN", "starting_structure": "a calculated one from the Alexandria database"}, "ground_state": {"method": "r²SCAN", "program": "our DFT code", "energy_above_hull_meV_per_atom": 67, "magnetic_order": "none"}, "notes_on_the_results": {"notes": ["Within 1.5 eV of the Fermi level the density of states, per eV and atom and averaged over about 0.1 eV, is highest (1.40) at +1.45 eV. Within 1.5 eV of the Fermi level it is lowest (0.24) at +0.10 eV."]}, "run_times": {"this_property": ["Our DFT code, r²SCAN single point with density of states (4 atoms, 900 k-points, 5,508-point k-mesh for the density of states): 18 s on 4 vCPUs (AMD EPYC)."]}}